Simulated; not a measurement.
{"formula": "Co2Ge3O8", "space_group": "C2/m", "property": "refractive index and optical absorption", "method": {"name": "r²SCAN+U by independent particles, moved to HSE06's gap, without excitons, local fields, phonons or spin–orbit coupling", "program": "dft", "known_error": "We have no test on magnets, and in our tests on 54 other crystals with direct gaps over 1.2 eV, it missed the refractive index measured below the gap by 3% on average."}, "notes": ["In a magnet one shift for all transitions is crude, and those within an ion's own shell, which colour many such crystals, are missing.", "The onsets share the error of HSE06's gap. In our tests on 44 magnetic insulators of 3d metals, HSE06 missed the measured gap, mostly an edge of absorption, by 0.7 eV on average, and was usually too wide.", "The remaining notes are on the crystal's structure and ground state.", "In our tests on oxides, the gap in r²SCAN with a U missed measured ones by 0.5 eV on average, and was about as often too wide as too narrow.", "r²SCAN+U can choose the wrong magnetic order, or give one to a crystal that really has none."], "structure": {"cell": {"a": 9.839, "b": 5.733, "c": 4.904, "beta": 100.6}, "sites": [["Co", "4i", 0.2931, 0, 0.9173], ["Ge", "2a", 0, 0, 0], ["Ge", "4h", 0, 0.2581, 0.5], ["O", "4i", 0.0988, 0, 0.363], ["O", "4i", 0.396, 0, 0.6067], ["O", "8j", 0.1131, 0.2248, 0.8618]], "relaxed_in": "r²SCAN+U (U = 2.3 eV on Co)", "starting_structure": "a calculated one from the Alexandria database"}, "values": {"refractive_index_at_long_wavelengths": 1.91, "electronic_permittivity": 3.64, "refractive_index_at_589_nm": 1.94, "refractive_index_at_589_nm_by_polarisation": {"at 33° from a": 1.91, "at 22° from c": 1.95, "along b": 1.96}, "birefringence_at_long_wavelengths": 0.048, "birefringence_at_589_nm": 0.05, "abbe_number": 41, "onset_of_direct_absorption_at_1_per_μm_eV": 4.53, "onset_above_band_gap_eV": 0.8, "onset_of_direct_absorption_at_10_per_μm_eV": 5.55, "direct_absorption_at_589_nm_per_μm": 0, "efficiency_of_an_ideal_solar_cell_0.5_μm_thick_by_direct_absorption_percent": 0.0}, "ground_state": {"method": "r²SCAN+U", "program": "dft", "energy_above_hull_meV_per_atom": 44, "magnetic_order": "antiferromagnetic"}, "notes_on_the_results": {"notes": ["Every transition is moved up by 0.96 eV, which makes the least direct gap 3.76 eV, as in HSE06. The band gap in HSE06 is 3.74 eV, and without phonons nothing is absorbed between the two.", "The transition across r²SCAN+U's least direct gap is forbidden or nearly so: its Kane energy 2|p|²/m is under 0.01 eV. The first transition at that point whose mean Kane energy is 1 eV or more lies 0.88 eV higher.", "Direct absorption that is under 1 per μm, but can still matter in a thick piece, begins at the least direct gap of 3.76 eV.", "Some polarisation reaches 1 per μm at 4.13 eV, and at 4.66 eV all of them do, a spread of 0.53 eV. The first polarisation lies along b and the last at 39° from a, 90° apart.", "Up to 11 eV, the mean ε₂, smoothed by 0.1 eV, has a peak of 2.7 at 8.1 eV."]}, "run_times": {"this_property": ["HSE06 single point with band energies (26 atoms, 30 k-points, bands at 7 k-points, spin-polarised): 69 s on 16 vCPUs (AMD EPYC).", "r²SCAN+U single point with independent-particle optics (26 atoms, 144 k-points, 72-point k-mesh for the optics, 209 bands, k·p interpolation between the k-points, spin-polarised): 1.8 min on 16 vCPUs (AMD EPYC).", "r²SCAN+U single point with independent-particle optics (26 atoms, 144 k-points, 1 k-point for the optics, 58 empty bands, spin-polarised): 64 s on 16 vCPUs (AMD EPYC).", "Together these used 64 vCPU-minutes."]}}